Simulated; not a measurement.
{"formula": "Mg2Cd2Te3Se", "space_group": "C2", "property": "surface energy and band edges", "of": {"face": "(1 0 0)", "terminations": ["Mg (out of MgCd), with TeSe at 1.50 Å, MgCd at 3.03 Å and 2 Te at 4.68 Å beneath it as cut", "Cd (out of MgCd), with 2 Te at 1.63 Å, MgCd at 3.28 Å and TeSe at 4.81 Å beneath it as cut"]}, "method": {"name": "r²SCAN+rVV10 on a slab, with HSE06 for the band edges that are marked so", "program": "dft", "known_error": "In our tests on ten faces, ionisation energies were on average 0.4 eV off in HSE06 and 0.8 in r²SCAN, and up to 1.1 and 1.7 too low (MgO), and seven faces' affinities 0.3 and 0.4 eV off on average, and up to 0.9 and 1.2; the surface energy is untested."}, "notes": ["The band edges are the crystal's own, and leave out the face's states in the gap, which either side may hold.", "The cut shares one plane's atoms unevenly between the two sides, and a face that ends in a whole plane can have very different values.", "The cut breaks 5.0 Mg–Te (2.77 to 2.78 Å), 2.5 Cd–Se (2.68 Å) and 2.5 Cd–Te (2.83 Å) bonds per nm², for the two new faces together.", "The slab's two sides differ, so its energy and stress are their means, and any pair of numbers is in the order of the terminations.", "The slab is bare and stoichiometric. A learned potential (PET-OMat) chose its cut and starting positions, from which r²SCAN+rVV10 relaxed it, with its middle held. A reconstruction may have been missed.", "The remaining notes are on the crystal's structure and ground state.", "The gap in r²SCAN+rVV10 is typically 20 to 30% too narrow, by our tests.", "With spin–orbit coupling a gap in r²SCAN+rVV10 is usually too narrow, so it needn't be nearer the real one than the gap without."], "caution": "Some of these results are doubtful; see the notes after them.", "values": {"mean_surface_energy_J_per_m2": 0.57, "ionisation_energy_eV": [6.9, 5.71], "electron_affinity_eV": [4.94, 3.74], "ionisation_energy_hse06_eV": [7.15, 5.9], "electron_affinity_hse06_eV": [4.82, 3.58], "filled_surface_states_above_valence_top_eV": 0.41, "mean_tensile_surface_stress_averaged_over_directions_N_per_m": -0.3, "outer_atoms_move_out_from_slab_middle_A": [{"Mg": -2.39}, {"Cd": -1.47}]}, "structure": {"cell": {"a": 14.217, "b": 6.359, "c": 6.354, "beta": 116.51}, "sites": [["Mg", "4c", 0.1182, 0, 0.3837], ["Cd", "4c", 0.1219, 0.5252, 0.8632], ["Te", "2a", 0, 0.2572, 0], ["Te", "4c", 0.2498, 0.2652, 0.7406], ["Se", "2b", 0, 0.77, 0.5]], "relaxed_in": "r²SCAN+rVV10", "starting_structure": "a calculated one from the Open Quantum Materials Database", "slab": {"atoms": 24, "thickness_A": 19.1, "surface_cell": {"a": 6.35, "b": 6.36, "gamma": 90.0}}}, "ground_state": {"method": "r²SCAN+rVV10", "program": "dft", "energy_above_hull_meV_per_atom": 42, "magnetic_order": "none"}, "notes_on_the_results": {"notes": ["Those differ slightly, which adds to the error of any difference between the runs, and can by itself fail a check.", "Relaxing moves Mg atoms by up to 2.4 Å, so the values are of a face that has rearranged, and may no longer end as it was cut.", "The values leave out spin–orbit coupling, which takes the crystal's gap from 1.96 to 1.76 eV, and can move both band edges."]}, "run_times": {"this_property": ["The learned potential PET-OMat, first guess at the structure, which DFT may not use (8 atoms): 13 s on 4 vCPUs (Intel Xeon).", "The learned potential PET-OMat, screening and relaxations of candidate slabs, 3 runs (at most 128 atoms): from 60 s (1 face) to 4.7 min (15 faces) on 16 vCPUs (AMD EPYC), summing to 6.8 min.", "r²SCAN+rVV10 relaxation in a fixed cell, 4 runs (cell with vacuum): from 80 s (24 atoms, 9 k-points, 4 steps) to 3.6 min (40 atoms, 3 k-points, 5 steps) on 4 vCPUs (Intel Xeon), summing to 8.6 min.", "r²SCAN+rVV10 relaxation in a fixed cell, 2 runs (cell with vacuum, 5 steps): 48 s (64 atoms, 3 k-points) and 72 s (40 atoms, 9 k-points) on 16 vCPUs.", "r²SCAN+rVV10 single point, 12 runs: from 12 s (8 atoms, 88 k-points) to 8.0 min (40 atoms, 9 k-points, cell with vacuum) on 4 vCPUs, summing to 20 min.", "r²SCAN+rVV10 single point (64 atoms, 8 k-points, cell with vacuum): 5 s on one H100 GPU.", "r²SCAN+rVV10 single point with band energies, 4 runs (cell with vacuum): from 43 s (24 atoms, 16 k-points, bands at 20 k-points) to 3.0 min (64 atoms, 8 k-points, bands at 14 k-points) on 16 vCPUs (AMD EPYC), summing to 6.4 min.", "HSE06 single point (8 atoms, 32 k-points): 27 s on 16 vCPUs (Intel Xeon).", "r²SCAN+rVV10 single point with band energies (8 atoms, 32 k-points, bands at 1 k-point): 11 s on 4 vCPUs (Intel Xeon Platinum 8488C).", "r²SCAN+rVV10 single point, 3 runs (cell with vacuum): from 19 s (16 atoms, 4 k-points) to 43 s (40 atoms, 2 k-points) on 4 vCPUs (AMD EPYC), summing to 92 s.", "r²SCAN+rVV10 single point, 2 runs (cell with vacuum): 25 s (24 atoms, 16 k-points) and 33 s (40 atoms, 9 k-points) on 16 vCPUs (AMD EPYC).", "HSE06 single point, 3 runs (cell with vacuum): from 24 s (16 atoms, 4 k-points) to 67 s (40 atoms, 2 k-points) on 16 vCPUs (AMD EPYC), summing to 2.4 min.", "HSE06 single point (24 atoms, 4 k-points, cell with vacuum): 6.6 min on 16 vCPUs (AMD EPYC).", "r²SCAN+rVV10 relaxation in a fixed cell, 2 runs (9 k-points, cell with vacuum): 29 s (24 atoms, 5 steps) and 68 s (40 atoms, 6 steps) on 16 vCPUs (AMD EPYC).", "Together these used 9.3 vCPU-hours and 5 s of an H100.", "These runs were for 4 cuts of its faces together."]}}